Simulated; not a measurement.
{"formula": "TmSb", "space_group": "Fm-3m", "property": "surface energy and work function", "of": {"face": "(1 1 0)", "termination": "TmSb, with TmSb at 2.15 Å beneath it as cut"}, "method": {"name": "r²SCAN+rVV10 on a slab", "program": "our DFT code", "known_error": "In our r²SCAN tests, work functions were 0.2 eV too low on average and up to 0.7 (37 faces of 16 crystals), and five elements' mean surface energies within 21% of measurement; compounds' are untested."}, "notes": ["The surface stress is rough: in our test on one face of a metal, it went from 0.8 to 1.9 N/m with the mesh and the thickness.", "The cut breaks 15.3 Tm–Sb (3.04 Å) bonds per nm², for the two new faces together.", "The slab is bare and stoichiometric. A learned potential (PET-OMat) chose its cut and starting positions, from which r²SCAN+rVV10 relaxed it. A reconstruction may have been missed, and no other thickness was tried.", "The values leave out spin–orbit coupling.", "The remaining notes are on the crystal's structure and ground state.", "Tm is calculated as trivalent, with its 4f electrons held in the core, so their moment and levels are left out. Its PAW file is pslibrary's, regenerated with an added f projector that was set by agreement with VASP.", "The ground state's values with spin–orbit coupling are our DFT code's without it, plus the changes that VASP finds in r²SCAN, since our DFT code can't add it with our PAW files that hold 4f electrons in the core."], "values": {"surface_energy_J_per_m2": 1.37, "work_function_eV": 4.14, "tensile_surface_stress_averaged_over_directions_N_per_m": 1.3, "outer_atoms_move_out_from_slab_middle_A": {"Tm": -0.22, "Sb": 0.18}}, "structure": {"cell": {"a": 6.083}, "sites": [["Tm", "4a", 0, 0, 0], ["Sb", "4b", 0.5, 0.5, 0.5]], "relaxed_in": "r²SCAN+rVV10", "starting_structure": "a measured one from the Crystallography Open Database", "slab": {"atoms": 14, "thickness_A": 15.1, "surface_cell": {"a": 4.3, "b": 6.08, "gamma": 90.0}}}, "ground_state": {"method": "r²SCAN+rVV10", "program": "our DFT code", "energy_above_hull_meV_per_atom": 0, "magnetic_order_without_4f_moments": "none"}, "notes_on_the_results": {"notes": ["Another cut of this face gives 1.15 J/m²."]}, "run_times": {"this_property": ["The learned potential PET-OMat, first guess at the structure, which DFT may not use (2 atoms): 10 s on 4 vCPUs (AMD EPYC).", "The learned potential PET-OMat, screening and relaxations of candidate slabs, 3 runs (at most 112 atoms): from 15 s (1 face) to 25 s (8 faces) on 16 vCPUs (Intel Xeon), summing to 59 s.", "Our DFT code, r²SCAN+rVV10 relaxation in a fixed cell, 5 runs (cell with vacuum): from 9 s (10 atoms, 81 k-points, 4 steps) to 50 s (28 atoms, 30 k-points, 4 steps) on 16 vCPUs (AMD EPYC), summing to 2.3 min.", "Our DFT code, r²SCAN+rVV10 single point, 5 runs: from 22 s (10 atoms, 169 k-points, cell with vacuum) to 76 s (4 atoms, 1,976 k-points) on 4 vCPUs (AMD EPYC), summing to 3.9 min.", "Our DFT code, r²SCAN+rVV10 single point, 4 runs (cell with vacuum): from 19 s (14 atoms, 117 k-points) to 80 s (28 atoms, 63 k-points) on 16 vCPUs, summing to 2.6 min.", "Together these used 1.9 vCPU-hours.", "These runs were for 5 cuts of its faces together."]}}